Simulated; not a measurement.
{"material": "amorphous B₆₈Y₁₇Si₁₅ oxide", "nominal_atomic_percent": {"B": 26.41, "O": 61.17, "Si": 5.83, "Y": 6.6}, "how_its_cells_were_made": "The learned potential PET-MAD-S 1.6 cooled 6 melts of about 101 atoms (starting temperature 3000 to 3200 K) at 82 to 89 K/ps, with its pressure corrected to DFT's, to 45% of their starting temperature, and then to 300 K in a few ps. VASP, in r²SCAN+rVV10 without spin, then relaxed each glass's atoms and volume at 0 K. Springs kept the hot anions from pairing. So fast a quench leaves more disorder than a real glass has, and the composition may really crystallise or unmix.", "cell": "Number 5 of 6. One cell's values scatter about the glass's.", "atoms_in_the_cell": {"B": 26, "O": 60, "Si": 6, "Y": 6}, "structure": {"method": "A learned potential's quench, last relaxed in r²SCAN+rVV10 by our DFT code.", "cubic_cell_side_angstrom": 10.566, "positions_angstrom": {"B": [[3.98, 3.93, 6.8], [0.03, 9.7, 0.88], [0.83, 2.2, 10.09], [8.72, 6.32, 4.76], [0.6, 6.1, 4.24], [0.05, 2.73, 5.37], [6.67, 8.31, 1.75], [1.83, 1.14, 1.57], [6.41, 3.41, 7.03], [4.0, 10.33, 9.11], [3.49, 4.22, 1.14], [7.19, 3.1, 2.52], [1.82, 5.61, 2.23], [1.32, 8.57, 9.7], [2.62, 8.02, 2.47], [9.02, 4.07, 3.83], [3.62, 9.94, 1.04], [8.23, 9.44, 0.32], [10.35, 5.96, 8.02], [5.99, 7.28, 8.07], [7.5, 8.15, 6.2], [5.41, 2.93, 0.87], [2.6, 4.89, 5.25], [2.19, 10.42, 8.25], [8.62, 4.15, 7.62], [6.45, 1.39, 4.02]], "O": [[7.22, 9.41, 5.45], [7.62, 3.92, 6.69], [9.49, 9.75, 4.13], [9.31, 0.97, 7.78], [6.28, 2.32, 7.81], [8.6, 9.07, 9.64], [9.43, 5.18, 7.33], [1.17, 2.81, 8.91], [5.88, 7.3, 1.47], [5.23, 2.24, 10.28], [5.33, 0.17, 8.61], [1.74, 5.93, 5.0], [0.83, 0.03, 1.5], [10.12, 3.76, 4.56], [7.28, 8.51, 2.99], [3.06, 0.01, 4.83], [8.75, 3.4, 8.75], [10.26, 1.46, 5.1], [1.91, 8.45, 3.51], [1.63, 0.73, 7.22], [1.09, 9.55, 8.72], [7.6, 1.22, 9.78], [0.92, 3.1, 6.34], [3.77, 8.22, 5.47], [5.47, 0.99, 4.82], [10.06, 6.65, 4.81], [1.52, 1.72, 2.86], [2.28, 4.43, 1.8], [1.06, 5.95, 7.77], [5.31, 4.05, 6.56], [6.98, 9.28, 0.77], [7.11, 6.99, 8.83], [0.51, 8.61, 0.26], [7.75, 7.04, 5.36], [6.2, 8.01, 6.91], [9.25, 9.93, 1.16], [2.94, 3.83, 4.52], [3.99, 4.94, 0.16], [6.34, 2.67, 3.52], [2.3, 7.66, 9.6], [6.7, 3.26, 1.27], [9.79, 6.87, 8.94], [3.36, 2.8, 7.26], [4.31, 3.18, 1.69], [3.24, 0.56, 1.6], [4.18, 9.64, 10.39], [3.42, 9.54, 7.91], [8.33, 5.22, 3.99], [2.61, 6.73, 1.98], [7.48, 0.6, 3.52], [3.25, 5.07, 6.48], [10.09, 1.75, 10.27], [3.53, 8.76, 1.77], [1.34, 8.79, 6.03], [4.74, 6.97, 8.46], [8.56, 3.17, 2.83], [2.9, 0.65, 9.2], [0.64, 5.76, 2.9], [8.61, 8.43, 7.14], [1.72, 2.07, 0.52]], "Si": [[8.97, 1.81, 9.07], [6.12, 1.48, 9.16], [8.52, 7.8, 8.66], [7.9, 9.6, 3.97], [1.79, 2.35, 7.5], [2.48, 9.06, 4.93]], "Y": [[3.49, 1.93, 3.71], [2.67, 7.25, 7.35], [4.98, 9.89, 6.24], [4.23, 7.08, 0.1], [10.22, 10.15, 6.45], [9.96, 1.07, 2.96]]}}, "density": {"method": "The volume that VASP's r²SCAN+rVV10 gave after the learned potential's quench.", "known_error": "It was 4% from the measured density (root mean square) in 45 oxide glasses and dense films.", "g_per_cm3": 2.73}, "thermal_conductivity": {"method": "Calculated by the harmonic theory of Allen and Feldman, in r²SCAN+rVV10 without spin, by our plane-wave PAW DFT code. That relaxed the cell's atoms again at its volume, to 0.003 eV/Å, and found its force constants by perturbation theory, at 500 eV and Γ. They were interpolated to 4×4×4 wavevectors, with the long-ranged forces of the Born charges. A mode's diffusivity sums its couplings to the others by the heat flux, and we gave that sum's delta function a Gaussian's standard deviation of 1.9 meV, which is four spacings of the lower half of the modes. The modes have Bose–Einstein statistics, and the structure is frozen at every temperature. Anharmonicity, the long free paths of sound waves, any electrons' heat and a film's interfaces are left out.", "known_error": "It usually reads low, and it failed its check on films. For about 55 bulk oxide glasses at room temperature, it gave a median 0.8 of the measured value, and 0.65 to 1.1 for eight in ten. About a quarter of those were measured as diffusivities, which we multiplied by our own heat capacities. For 19 oxide and nitride films the median was 0.8 too, but that range was 0.5 to 1.6, and it predicted the changes between one laboratory's films no better than assuming none. In–Zn and In–Ga–Zn oxides read 0.45 to 0.75, and no oxide of Hf or Zr could be checked. Other temperatures are nearly unchecked, and the cold values can be much lower still, as Si₃N₄'s was at 100 K.", "cautions": ["Some of these results are doubtful; see the notes after them."], "at_300_k_w_per_m_k": 0.639, "along_x_y_and_z_at_300_k_w_per_m_k": [0.717, 0.564, 0.636], "by_temperature_w_per_m_k": {"100 K": 0.327, "150 K": 0.438, "200 K": 0.52, "250 K": 0.585, "300 K": 0.639, "400 K": 0.722, "500 K": 0.783, "600 K": 0.827}, "notes_on_the_results": {"cautions": ["In this cell, some interpolated modes away from Γ are imaginary, and are left out."]}}, "dielectric_response": {"method": "Perturbation theory in r²SCAN+rVV10 by our DFT code, on a shifted 2×2×2 mesh, with the ions' part from the harmonic modes at Γ. One soft mode can dominate that part in a cell.", "known_error": "These weren't themselves checked against measurements. In 356 oxide cells both constants were a median 2% above those of a method in VASP, whose static constant erred by about 25% against measured oxides. That one was 1.6 to 1.8 times too high for five of nine films with much La or Zr, and only 0.4 to 0.6 of the four highest measured constants, those of Nb₂O₅, SrTa₂O₆, LaLuO₃ and a bismuth borate.", "electronic_dielectric_constant": 2.54, "static_dielectric_constant": 5.6, "mean_born_charges_e": {"B": 2.31, "O": -1.69, "Si": 3.24, "Y": 3.63}}, "run_times": ["r²SCAN+rVV10 relaxation, perturbation theory with a field and Allen–Feldman sums in our DFT code (98 atoms): 353 s on 16 vCPUs (AMD EPYC)."]}